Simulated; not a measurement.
{"property": "adsorption energy", "adsorbate": "CH4", "adsorbate_name": "methane", "adsorbate_formula": "CH4", "surface": "bare monoclinic ZrO₂(001)", "series": ["Adsorption of the hydrides of C, N, O and F on bare monoclinic ZrO₂(001), changing the element", "Adsorption of CH4 on monoclinic ZrO₂(001), changing how the surface is ended"], "definition": "The energy of the slab with one adsorbate, less those of the relaxed clean slab and the free adsorbate, so that a negative one means binding. It has no zero-point, thermal or spin–orbit term.", "method": "Plane-wave PAW DFT, with a dipole correction and Gaussian smearing of 0.01 eV, extrapolated to none. r²SCAN+rVV10 relaxed the slabs at a cutoff of 570 eV with the Γ point. rev-vdW-DF2, RPBE-D3, HSE06-D3 and ωB97M-V are self-consistent single points on those structures, at 510 eV (570 for ωB97M-V). D3 is the dftd3 library's, with zero damping for RPBE and Becke–Johnson damping for HSE06. The free adsorbate is in a box, at Γ. The DFT code's cutoffs are the middle of a smooth edge, and its single points have its search for lower electronic states. The slab's runs have no spin, and that with the adsorbate was tested for a magnetic state.", "slab": "The slab was cut from the bulk crystal, with 4 trilayers, of which the lowest is held. Its back is bare and relaxed. Its cell has 64 O and 32 Zr, and one adsorbate on one side, which is 0.93 per nm².", "search": "The learned potential PET-MAD with D3 proposed poses from 80 starts and 48 further moves. DFT took a few steps in 10 trials, and went on to relax 4. The search was for the whole molecule, and didn't look for its reactions, whose products may lie much lower. Starts were put in contact, so a barrier may lie between the gas and a structure here.", "known_errors": "Against 25 measured energies of small molecules on bare MgO, TiO₂ and ZnO, r²SCAN+rVV10 passed our check. It missed them by 0.12 eV on average (20% of their mean), always binding too strongly, and changes between like cases by 0.08 eV (23%). The other methods' errors in the energies were 9% in rev-vdW-DF2, 17% in RPBE-D3, 24% in HSE06-D3 and 19% in ωB97M-V. In 76 adsorptions of molecules on silicon and, less often, its oxide and nitride, mostly weak ones, the mean differences from our values corrected to CCSD(T) were 8% (0.05 eV) for r²SCAN+rVV10, 10% for rev-vdW-DF2, 12% for ωB97M-V, 15% for RPBE-D3 and 17% for HSE06-D3. In 70 random cases, two searches that were at least as thorough as this one differed by over 0.05 eV in five (by up to 1.2 eV, or about 50%), and in a sixth only one of them found a minimum with the molecule whole. So a lower structure is missed in a few per cent or more. In 25 cases, 1.3 to 2 times the area moved the energy by 0.02 eV on average (1%), and 0.19 at most. In 27 cases on nine crystalline faces, a slab half as thick again moved it by 0.01 eV on average (1%) and 0.08 at most, but on rutile TiO₂(110) the thickness moved it by up to 0.3 eV (12%).", "notes": ["The energies here count from a higher, metastable form."], "adsorption_energy_eV": {"r²SCAN+rVV10": -0.27, "rev-vdW-DF2": -0.17, "RPBE-D3": -0.17, "HSE06-D3": -0.28, "ωB97M-V": -0.28}, "agreement": "The 5 functionals agree on the sign. They span 0.11 eV, or 41% of r²SCAN+rVV10's value.", "in_r²SCAN+rVV10": {"geometry": {"about": "A bond here is a distance within 0.4 Å of the sum of two covalent radii, or 0.3 Å with H, and a partial one within about 0.7 Å.", "binding": "Its H is near enough to the surface's Zr for a long or partial bond.", "bonds_to_the_surface": {"adsorbate H (which had bonds to 1 C) to surface Zr (which had bonds to 5 O)": {"ang": [2.63], "bond_index_ICOBI": [0.03]}}, "height_of_its_lowest_C_over_the_outermost_O_ang": 1.98, "its_most_changed_bonds_free_and_adsorbed_ang": {"C–H": [[1.087, 1.095], [1.088, 1.094], [1.087, 1.088], [1.088, 1.088]]}, "largest_move_in_the_slab_but_for_H_ang": {"O": 0.1}, "shortest_distance_to_its_periodic_images_ang": 8.52}, "parts_of_the_energy_eV": {"straining_the_slab": 0.03, "straining_the_adsorbate": 0.02, "joining_the_two_in_those_shapes": -0.32}, "rVV10's_term_within_the_whole_eV": -0.14, "bader_charges_e": {"net_on_the_adsorbate's_atoms": 0.0, "at_its_closest_bonds_before_and_after": {"adsorbate H (which had bonds to 1 C)": [-0.01, 0.01], "surface Zr (which had bonds to 5 O)": [2.61, 2.62]}}, "dipole_of_the_free_adsorbate_debye": 0.0, "shift_of_the_vacuum_level_on_adsorption_eV": -0.26, "vibrations": {"about": "Harmonic and unscaled. The slab is fixed. Modes against the surface are rough, and those under 100 cm⁻¹ aren't listed.", "free_per_cm": [3151, 3149, 3149, 3031, 1561, 1561, 1326, 1325, 1325], "adsorbed_per_cm": [3157, 3113, 3079, 2973, 1580, 1548, 1356, 1330, 1278, 238, 193, 122, 112], "change_of_zero_point_energy_on_adsorption_eV": 0.04}, "structure": {"about": "In Å, from the slab's nearest atom, with z along the outward normal.", "cell_ang": [[10.255, 0.0, 0.0], [0.0, 10.464, 0.0], [0.0, 0.0, 27.0]], "adsorbate": ["C -2.54 0.03 2.14", "H -1.61 -0.21 1.60", "H -3.36 0.33 1.49", "H -2.36 0.84 2.83", "H -2.83 -0.88 2.66"], "nearest_atoms_of_the_slab": ["O 0.00 0.00 0.00", "O -5.24 -0.02 0.03", "O -2.83 2.60 0.28", "Zr -1.61 1.28 -0.57", "Zr -4.02 -1.38 -0.79", "O -2.85 -2.71 0.29", "O -2.45 -0.26 -1.67", "Zr 1.14 -1.40 -0.83", "O -0.33 -2.68 -1.39", "Zr -6.75 1.28 -0.62"]}}, "orbital_levels_from_the_vacuum_eV": {"about": "A thin slab's edges differ from a thick crystal's, and may be those of either face. An empty level within 1.2 eV of the vacuum is left out.", "r²SCAN+rVV10": {"clean_slab_over_the_whole_zone": {"highest_filled": -7.34, "lowest_empty": -3.36}, "free_adsorbate": {"highest_filled": -9.78}, "with_the_adsorbate_on_the_mesh": {"highest_filled": -7.09, "lowest_empty": -3.1, "shares_of_those_on_the_adsorbate": [0.0, 0.0]}}, "HSE06": {"clean_slab_over_the_whole_zone": {"highest_filled": -8.05, "lowest_empty": -2.99}, "free_adsorbate": {"highest_filled": -10.58}, "with_the_adsorbate_on_the_mesh": {"highest_filled": -7.8, "lowest_empty": -2.73, "shares_of_those_on_the_adsorbate": [0.0, 0.0]}}}, "runs_below": "They are those on the slab with its adsorbate, and any that ran out of memory. The references' had like inputs, and are left out with their warnings. The first steps were stopped after six on purpose, which the DFT code can call a failure.", "run_times": ["search for poses with the learned potential PET-MAD-S 1.6.0 and D3 (101 atoms): 1,267 s on 16 vCPUs (AMD EPYC).", "r²SCAN+rVV10 first steps from several poses in the DFT code, 3 runs (101 atoms): 149 to 1,131 s each on 8 vCPUs (AMD EPYC, Intel Xeon).", "r²SCAN+rVV10 relaxation, 4 runs (101 atoms): 48 to 297 s each on 8 vCPUs (Intel Xeon).", "r²SCAN+rVV10 forces at displaced structures, for vibrations, in the DFT code (101 atoms): 580 s on 8 vCPUs (AMD EPYC).", "r²SCAN+rVV10 single point (101 atoms): 167 s on 8 vCPUs (AMD EPYC).", "rev-vdW-DF2 and RPBE single points (101 atoms): 30 s on 8 vCPUs (AMD EPYC).", "HSE06 single point (101 atoms): 306 s on 8 vCPUs (AMD EPYC).", "ωB97M-V single point (101 atoms): 4,363 s on 8 vCPUs (Intel Xeon)."]}